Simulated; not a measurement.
{"formula": "HfMo2", "space_group": "Fd-3m", "property": "relaxed structure and ground state", "method": {"name": "r²SCAN-L", "program": "VASP 6.6.1", "in_general": "The crystal is relaxed with density functional theory in VASP, a plane-wave PAW code, using r²SCAN-L, a meta-GGA functional that takes the density's Laplacian in place of the orbitals' kinetic energy, with spin. DFT starts from a learned potential's guess (PET-MAD or PET-OMat) where that lies near the starting structure, and from the starting structure too where the guess goes far. A few collinear magnetic orders are tried wherever a moment survives, and the relaxation keeps the starting symmetry unless such an order lowers it. All this is at 0 K, for perfectly ordered crystals, without zero-point energy, spin–orbit coupling, a Hubbard U or long-range dispersion forces. VASP gives the energies, forces and stresses, and our own optimiser moves the atoms and the cell, with the stress corrected for the finite cutoff. With moments it converges badly in VASP at these settings. In our tests on 16 small magnets a tenth of its runs failed, and only four crystals had a result after four or more hours on 16 CPUs. Four elements that it doesn't take here converged in it to energies that seem too low by over 0.1 eV per atom, and a compound could do the same.", "caveats": ["In our tests this functional took one or more elements, which it isn't run on, to energies that seem too low by over 0.1 eV per atom. A compound could do the same."]}, "values": {"volume_Å3_per_atom": 18.02, "density_g_per_cm3": 11.37, "formation_energy_eV_per_atom": -0.158, "band_gap_eV": 0.0, "magnetic_order": "none"}, "structure": {"origin_choice": 2, "cell": {"a": 7.563}, "sites": [["Hf", "8a", 0.125, 0.125, 0.125], ["Mo", "16d", 0.5, 0.5, 0.5]], "relaxed_in": "r²SCAN-L", "starting_structure": "a measured one from the Crystallography Open Database", "before_relaxation": {"space_group": "Fd-3m", "origin_choice": 2, "cell": {"a": 7.545}, "sites": [["Hf", "8a", 0.125, 0.125, 0.125], ["Mo", "16d", 0.5, 0.5, 0.5]]}}, "measured": ["Measured at an unlisted temperature: a = 7.545 Å (Rapp, Journal of the Less-Common Metals 21, 27, 1970; COD 1522747). The relaxed volume is 0.7% larger."], "notes_on_the_results": {"notes": ["Relaxed HfMo₂: space group Fd-3m, 6 atoms in the primitive cell, 18.02 Å³ per atom, 11.37 g/cm³", "Neighbours: Hf has 12 Mo at 3.14 Å and 4 Hf at 3.27 Å. Mo has 6 Mo at 2.67 Å and 6 Hf at 3.14 Å [icosahedron].", "Formation energy: −0.158 eV per atom, from hcp Hf (space group P6_3/mmc) and bcc Mo (space group Im-3m).", "Magnetism: no moments. No lower state came from starting with parallel spins.", "Band gap (r²SCAN-L): none, so it is a metal. The density of states at the Fermi level, averaged over about 0.1 eV, is 0.50 per eV per atom."]}, "run_times": {"this_calculation": ["VASP, r²SCAN-L single point, 4 runs (6 atoms): from 57 s (6×6×6 k-mesh, light settings) to 2.9 min (6×6×6 k-mesh, spin-polarised, light settings) on 4 vCPUs (Intel Xeon), summing to 7.2 min.", "The learned potential PET-OMat, finite-difference Hessian to precondition DFT's relaxation (6 atoms): 11 s on 4 vCPUs (AMD EPYC).", "VASP, r²SCAN-L relaxation (6 atoms, 6×6×6 k-mesh, 3 steps): 2.9 min on 4 vCPUs (Intel Xeon).", "VASP, r²SCAN-L single point with band energies (6 atoms, 432 k-points, bands at 45 k-points): 2.5 min on 4 vCPUs (Intel Xeon).", "Together these used 52 vCPU-minutes."]}}